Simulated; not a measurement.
{"formula": "Hf6Al6N", "space_group": "Fd-3m", "property": "thermal expansion", "method": {"name": "the quasi-harmonic approximation to first order (Grüneisen's relation), by finite displacements in r²SCAN", "program": "The DFT code for the forces and stresses, with our own scripts for the phonons and their sums", "known_error": "In our test of r²SCAN on 24 metals, mostly elements, the mean coefficient near 300 K was typically 10% from the measured one, and nine in ten were within 27%."}, "notes": ["The phonons are frozen waves at one special wavevector, in a supercell of 52 atoms, with the crystal pulled and pushed by up to 0.8%.", "The modes and the stiffness are kept as at 0 K, so above 300 K a real crystal's coefficient usually rises further than these do.", "The full quasi-harmonic approximation, which lets the crystal soften as it swells and here, as a simplification, takes each frequency as a straight line in the strain, is no surer than the first order.", "In our test, a finer set of wavevectors typically moved the Grüneisen parameter of a group of modes by under 0.1, but by up to 0.4, and its mean frequency by up to 6%.", "The listed modes are at the volume of 0 K, and their Grüneisen parameters are for pressure from all sides. A single mode's is less sure than a group's, above all at a low frequency.", "Left out are defects, melting and other changes of phase, and any anharmonicity beyond the modes' shift with strain.", "A mean coefficient is over the directions, and at one temperature unless a range is named. The bulk moduli are Reuss's bound. Those at 0 and 300 K are the static lattice's at those temperatures' volumes, so they have only the softening that comes from swelling. The modes are grouped by frequency, and their Grüneisen parameters are weighted by heat capacity. Those, the thermal pressures and any compliances are at the volume of 0 K with zero-point motion, and the mean coefficient is the thermal pressure over three times the modulus there.", "The values leave out spin–orbit coupling."], "structure": {"origin_choice": 2, "cell": {"a": 12.122}, "sites": [["Hf", "48f", 0.4357, 0.125, 0.125], ["Al", "16c", 0, 0, 0], ["Al", "32e", 0.2116, 0.2116, 0.2116], ["N", "8b", 0.375, 0.375, 0.375]], "relaxed_in": "r²SCAN", "starting_structure": "a guess, made by putting other elements into another crystal's structure, and relaxing or resizing it with learned potentials"}, "values": {"mean_linear_expansion_at_300_K_1e-6_per_K": 7.8, "mean_linear_expansion_by_temperature_1e-6_per_K": {"100 K": 4.4, "200 K": 6.9, "300 K": 7.8, "400 K": 8.2, "500 K": 8.4, "700 K": 8.5, "1000 K": 8.6, "1300 K": 8.6}, "mean_linear_expansion_from_300_to_1000_K_1e-6_per_K": 8.4, "fully_quasi_harmonic_expansion_at_300_K_1e-6_per_K": 8.1, "mean_gruneisen_parameter_at_300_K": 1.44, "mean_frequency_by_third_of_the_modes_cm-1": {"lowest": 108, "middle": 199, "highest": 360}, "gruneisen_parameter_by_third_of_the_modes": {"lowest": 1.4, "middle": 1.4, "highest": 1.6}, "part_of_mean_expansion_by_third_of_the_modes_1e-6_per_K": {"lowest": 2.8, "middle": 2.6, "highest": 2.4}, "thermal_pressure_at_300_K_MPa_per_K": 3.1, "zero_point_swelling_percent_of_volume": 0.43, "volume_at_300_K_Å3_per_atom": 17.28, "density_at_300_K_g_per_cm3": 9.22, "static_bulk_modulus_GPa": 136, "bulk_modulus_at_0_K_GPa": 134, "bulk_modulus_at_300_K_GPa": 132, "heat_capacity_at_constant_pressure_at_300_K_J_per_K_mol_atoms": 22.9, "specific_heat_at_300_K_J_per_g_K": 0.238, "electrons_part_of_heat_capacity_J_per_K_mol_atoms": 0.3, "calculated_wavevectors": [{"at": "X", "modes_as_cm-1_and_gruneisen_parameter": [[67, 1.0], [67, 1.0], [77, 1.1], [77, 1.1], [96, 1.5], [96, 1.5], [97, 1.5], [97, 1.5], [98, 1.3], [98, 1.3], [102, 1.4], [102, 1.4], [110, 1.9], [110, 1.9], [113, 2.2], [113, 2.2], [118, 1.4], [118, 1.4], [129, 1.4], [129, 1.4], [131, 1.3], [131, 1.3], [134, 1.4], [134, 1.4], [134, 1.4], [134, 1.4], [136, 1.3], [136, 1.3], [138, 1.5], [138, 1.5], [141, 1.6], [141, 1.6], [141, 1.3], [141, 1.3], [153, 1.5], [153, 1.5], [196, 1.48], [196, 1.48], [199, 1.52], [199, 1.52], [212, 1.52], [212, 1.52], [223, 1.38], [223, 1.38], [231, 1.58], [231, 1.58], [237, 1.47], [237, 1.47], [291, 1.28], [291, 1.28], [294, 1.17], [294, 1.17], [294, 1.22], [294, 1.22], [294, 1.54], [294, 1.54], [310, 1.57], [310, 1.57], [319, 1.64], [319, 1.64], [322, 1.47], [322, 1.47], [332, 1.66], [332, 1.66], [334, 1.56], [334, 1.56], [344, 1.66], [344, 1.66], [405, 1.7], [405, 1.7], [406, 1.62], [406, 1.62], [441, 1.49], [441, 1.49], [441, 1.49], [441, 1.49], [442, 1.48], [442, 1.48]]}]}, "ground_state": {"method": "r²SCAN", "program": "dft", "energy_above_hull_meV_per_atom": 10, "magnetic_order": "none"}, "notes_on_the_results": {"notes": ["The wavevectors were chosen by the learned potentials PET-OMAD and PET-MAD, which give 8.0 and 9.3 × 10⁻⁶/K for the mean coefficient at 300 K, on structures that the potentials relaxed and DFT didn't. In our tests on smaller cells such a set typically missed a denser one's mean coefficient by 1%, and one time in ten by 4%.", "No mode at these wavevectors has a negative Grüneisen parameter.", "In DFT the crystal has no imaginary mode at the wavevectors that were calculated for these numbers, near the volume that zero-point motion gives it. The electrons are smeared by 0.25 eV, which can hide an instability that comes from states near the Fermi level. The crystal is stable throughout the zone in the learned potentials PET-OMAD, PET-MAD and PET-OMat, on structures that the potentials relaxed and DFT didn't.", "A separate calculation of its harmonic spectrum, by frozen waves, found no imaginary mode at its own wavevectors."]}, "run_times": {"this_property": ["The learned potential PET-OMAD, relaxation, and quasi-harmonic phonons in supercells (26-atom unit cell): 2.2 min on 4 vCPUs (AMD EPYC).", "The learned potential PET-MAD, relaxation, and quasi-harmonic phonons in supercells (26-atom unit cell): 3.1 min on 4 vCPUs (AMD EPYC).", "The learned potential PET-OMat, relaxation, and quasi-harmonic phonons in supercells (26-atom unit cell): 2.1 min on 4 vCPUs (AMD EPYC).", "r²SCAN single point, 10 runs (26 atoms, 5×5×5 k-mesh): 44 to 81 s each on 4 vCPUs (Intel Xeon), summing to 11 min.", "r²SCAN single point, 12 runs (52 atoms, 36 k-points): 1.7 to 2.7 min each on 16 vCPUs (Intel Xeon), summing to 26 min.", "Together these used 8.2 vCPU-hours."]}}